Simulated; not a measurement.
{"formula": "Ta7S12", "space_group": "C2/m", "property": "relaxed structure and formation energy", "method": {"name": "r²SCAN+rVV10", "program": "dft", "known_error": "On layered crystals in our tests, it missed measured formation enthalpies by 0.08 eV per atom and volumes by 1.9% on average. Its competing phases and elements may have used one too. Put on one zero, their energies agreed within 0.13 meV per atom in nine of ten, but about one magnetic run in fifty ended in another state."}, "notes": ["A learned potential took the relaxation's first steps, and DFT finished it. No distortion of lower symmetry was looked for, except any that an order of spins or orbitals brings, so the crystal may be unstable against one.", "The values with spin–orbit coupling rest on a further run, with no atom moved and the spins started along c. All the others leave it out.", "The hull is built from a list of measured and predicted phases of these elements, in the same method. Most of those were relaxed by a learned potential and then loosely by DFT, which in a few left the potential's cell as it was.", "In our tests the cohesive energies of 22 transition metals missed by 0.4 eV per atom on average, and a compound carries its elements' errors in proportion.", "The states at the Fermi level are averaged over about 0.1 eV.", "A label such as Ta1 counts that element's sites, in the structure's order.", "The formation energy is relative to bcc Ta and orthorhombic S₈.", "Our list of phases has no other structure of this formula, so none was compared.", "The magnetic orders were compared without spin–orbit coupling, which is strong on Ta, and can change which is lowest.", "r²SCAN+rVV10 can give a metal moments that are too large, or that the real one lacks, and can choose the wrong order."], "caution": "Some of these results are doubtful; see the notes after them.", "values": {"formation_energy_eV_per_atom": -1.243, "energy_above_hull_meV_per_atom": 17, "cohesive_energy_eV_per_atom": 6.26, "band_gap_eV": 0.0, "states_at_fermi_level_per_eV_per_atom": 0.39, "unenhanced_sommerfeld_coefficient_mJ_per_K2_per_mol_of_atoms": 0.91, "density_g_per_cm3": 7.78, "volume_Å3_per_atom": 18.55, "magnetic_order": "antiferromagnetic", "kind_of_order_is_decided_in_this_method": false, "net_moment_μB_per_formula_unit": 0.0, "formation_energy_with_spin_orbit_eV_per_atom": -1.239, "band_gap_with_spin_orbit_eV": 0.0, "states_at_fermi_level_with_spin_orbit_per_eV_per_atom": 0.37, "dimensions_of_bonding": 2, "is_polar": false, "nearest_neighbours_Å": {"Ta–S": 2.45}, "neighbours": {"Ta1": "6 S at 2.45 Å and 2 Ta at 3.15 Å [TaS₆ octahedron, angles 85 to 95°]", "Ta2": "6 S (3 at 2.45 and 3 at 2.51 Å) and 7 Ta (1 at 3.15 and 6 at 3.31 Å) [TaS₆ trigonal prism]", "Ta3": "6 S (3 at 2.46 and 3 at 2.49 Å) and 6 Ta at 3.31 Å [TaS₆ trigonal prism]", "S1 and S4": "3 Ta at 2.45 to 2.46 Å", "S2 and S3": "4 Ta at 2.45 to 2.51 Å"}, "lowest_mixture_of_other_formulas": [{"formula": "Ta3S5", "space_group": "P1", "share_of_atoms": 0.73, "formation_energy_eV_per_atom": -1.266, "structure_is_by_analogy": true}, {"formula": "Ta27S50", "space_group": "P1", "share_of_atoms": 0.27, "formation_energy_eV_per_atom": -1.245, "structure_is_from": "the Materials Project"}], "energy_above_that_mixture_meV_per_atom": 17}, "structure": {"cell": {"a": 5.731, "b": 9.923, "c": 12.541, "beta": 98.79}, "sites": [["Ta", "2a", 0, 0, 0], ["Ta", "4i", 0.0849, 0, 0.254], ["Ta", "8j", 0.0842, 0.3333, 0.252], ["S", "4i", 0.2085, 0, 0.6225], ["S", "4i", 0.2928, 0, 0.8767], ["S", "8j", 0.2082, 0.167, 0.1233], ["S", "8j", 0.2063, 0.3326, 0.6226]], "relaxed_in": "r²SCAN+rVV10", "before_relaxation": {"source": "a calculated one from the Materials Project", "space_group": "C2/m", "cell": {"a": 5.758, "b": 9.974, "c": 12.8, "beta": 98.62}, "sites": [["Ta", "2a", 0, 0, 0], ["Ta", "4i", 0.0837, 0, 0.2499], ["Ta", "8j", 0.0831, 0.3332, 0.2477], ["S", "4i", 0.2114, 0, 0.6297], ["S", "4i", 0.2915, 0, 0.878], ["S", "8j", 0.2075, 0.1662, 0.1219], ["S", "8j", 0.2085, 0.3324, 0.6297]]}}, "notes_on_the_results": {"notes": ["The strongest bonds, judged by their lengths, form layers, and the shortest contact between those is S–S at 3.58 Å.", "The magnetic order is undecided, since the lowest states are too close to rank with confidence."]}, "run_times": {"relaxation_and_ground_state": ["r²SCAN+rVV10 single point, 3 runs (spin-polarised): from 3 s (19 atoms, 30 k-points) to 4 s (38 atoms, 72 k-points, light settings) on one H100 GPU, summing to 11 s.", "r²SCAN+rVV10 single point, 4 runs (19 atoms, light settings): from 22 s (147 k-points) to 56 s (147 k-points, spin-polarised) on 4 vCPUs, summing to 2.9 min.", "r²SCAN+rVV10 single point, 4 runs (spin-polarised, light settings): from 18 s (19 atoms, 144 k-points) to 94 s (38 atoms, 80 k-points) on 16 vCPUs, summing to 3.0 min.", "r²SCAN+rVV10 relaxation, 6 runs (spin-polarised): from 5 s (19 atoms, 300 k-points, 3 steps) to 6 s (38 atoms, 160 k-points, 4 steps) on one H100 GPU, summing to 33 s.", "r²SCAN+rVV10 relaxation, 2 runs (38 atoms, spin-polarised): 38 s (60 k-points, 5 steps) and 2.0 min (160 k-points, 4 steps) on 16 vCPUs (AMD EPYC).", "r²SCAN+rVV10 single point with band energies (38 atoms, 160 k-points, bands at 114 k-points, spin-polarised): 3.0 min on 16 vCPUs (Intel Xeon).", "r²SCAN+rVV10 single point with density of states (38 atoms, 30 k-points, 240-point k-mesh for the density of states, spin-polarised): 66 s on 16 vCPUs (AMD EPYC).", "r²SCAN+rVV10+SOC single point with density of states (38 atoms, 30 k-points, 240-point k-mesh for the density of states): 76 s on one H100 GPU.", "Together these used 2.8 vCPU-hours and 2.0 min of an H100."]}}